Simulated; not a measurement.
{"series": "Capture at the (+2/+1) level of N on an anion's site, in several hosts", "what_changes": "the host", "about": "These values are gathered from the members' own records, and the series may have further members that aren't given here. A pair of members is compared in the methods that have both. The methods disagree on it if two put it in opposite orders, each by more than any stated margin, and it's otherwise too close to tell if one is within that margin. Signs are counted likewise. A percentage is null where the mean size is within the margin. Agreement between methods doesn't show that they're right.", "quantities": [{"quantity": "the level above the valence band, in eV", "methods_and_checks": ["DFT, in supercells of 120 to 224 sites, with the screened hybrid HSE06, r²SCAN with 1/ε∞ of exact exchange (DD-r²SCAN), the middle-range hybrid HISS and plain r²SCAN. Each has its own band edges and its own curves, along the line between the two charges' minima. A small v is a vacancy. HSE06's levels passed their lab check, missing 55 measured ones, mostly in Si, Ge and GaN, by 0.13 eV on average (10% of the gap), while HISS's and r²SCAN's failed it. HSE06's differences within a host missed by 0.14 eV, nearly their own mean size, its only three in oxides were about 0.4 eV too shallow, and no gate oxide or silicon nitride was checked."], "members": [{"member": "N_O in bixbyite In₂O₃", "note": "+1 is never the stable charge.", "HSE06": 1.54, "DD-r²SCAN": 2.07, "HISS": 2.11}, {"member": "N_S in zinc-blende ZnS", "note": "Its own record has further notes. In N_S(+2), N has left its site. In N_S(+1), N has left its site. It's outside the gap in r²SCAN.", "HSE06": 0.07, "DD-r²SCAN": 0.34}, {"member": "N_O in rutile GeO₂", "note": "+2 is never the stable charge. +1 is never the stable charge. Its own record has further notes. It's outside the gap in r²SCAN.", "HSE06": 0.57, "DD-r²SCAN": 1.27, "r²SCAN": -0.39}, {"member": "N_O in hexagonal La₂O₃", "note": "+1 is never the stable charge.", "HSE06": 2.06, "DD-r²SCAN": 2.56, "HISS": 2.66, "r²SCAN": 1.31}, {"member": "N_O in bixbyite Y₂O₃", "note": "+1 is never the stable charge. Its own record has further notes.", "HSE06": 2.06, "DD-r²SCAN": 2.79, "HISS": 2.66, "r²SCAN": 1.23}, {"member": "N_O in bixbyite Sc₂O₃", "HSE06": 1.87, "DD-r²SCAN": 2.42, "HISS": 2.46, "r²SCAN": 1.08}, {"member": "N_O in rock-salt MgO", "note": "+2 is never the stable charge. Its own record has further notes. It's outside the gap in r²SCAN.", "DD-r²SCAN": 1.02, "HISS": 0.65, "r²SCAN": -1.02}, {"member": "N_O in α-Al₂O₃", "note": "Its own record has further notes.", "HSE06": 1.12, "DD-r²SCAN": 2.23, "HISS": 1.76, "r²SCAN": 0.34}]}, {"quantity": "the mean of the two charges' relaxation energies, in eV", "methods_and_checks": ["DFT, in supercells of 120 to 224 sites, with the screened hybrid HSE06, r²SCAN with 1/ε∞ of exact exchange (DD-r²SCAN), the middle-range hybrid HISS and plain r²SCAN. Each has its own band edges and its own curves, along the line between the two charges' minima. A small v is a vacancy. These missed their lab check: 20 in HSE06, mostly in GaN, were too large by 0.17 eV on average (53% of their mean), as an offset and not a factor, though changes within a host were good to 28%."], "members": [{"member": "N_O in bixbyite In₂O₃", "note": "+1 is never the stable charge.", "HSE06": 1.27, "DD-r²SCAN": 1.36, "HISS": 1.46, "r²SCAN": 1.06}, {"member": "N_S in zinc-blende ZnS", "note": "Its own record has further notes. In N_S(+2), N has left its site. In N_S(+1), N has left its site. HSE06's, DD-r²SCAN's and r²SCAN's rest on an extended curve.", "HSE06": 0.87, "DD-r²SCAN": 0.92, "HISS": 0.99}, {"member": "N_O in rutile GeO₂", "note": "+2 is never the stable charge. +1 is never the stable charge. Its own record has further notes. HSE06's, DD-r²SCAN's and r²SCAN's rest on an extended curve.", "HSE06": 1.89, "DD-r²SCAN": 2.08, "HISS": 2.11, "r²SCAN": 1.64}, {"member": "N_O in hexagonal La₂O₃", "note": "+1 is never the stable charge.", "HSE06": 1.27, "DD-r²SCAN": 1.3, "HISS": 1.33, "r²SCAN": 1.17}, {"member": "N_O in bixbyite Y₂O₃", "note": "+1 is never the stable charge. Its own record has further notes.", "HSE06": 1.31, "DD-r²SCAN": 1.36, "HISS": 1.38, "r²SCAN": 1.21}, {"member": "N_O in bixbyite Sc₂O₃", "DD-r²SCAN": 1.38, "HISS": 1.42, "r²SCAN": 1.21}, {"member": "N_O in rock-salt MgO", "note": "+2 is never the stable charge. Its own record has further notes. HSE06's, DD-r²SCAN's, HISS's and r²SCAN's rest on an extended curve.", "DD-r²SCAN": 4.02, "HISS": 4.31}, {"member": "N_O in α-Al₂O₃", "note": "Its own record has further notes. r²SCAN's rests on an extended curve.", "HSE06": 1.72, "DD-r²SCAN": 1.93, "HISS": 1.92, "r²SCAN": 1.62}]}, {"quantity": "the classical barrier to capturing an electron, in eV, where the level is in the gap and the curves give one under 2.5", "methods_and_checks": ["DFT, in supercells of 120 to 224 sites, with the screened hybrid HSE06, r²SCAN with 1/ε∞ of exact exchange (DD-r²SCAN), the middle-range hybrid HISS and plain r²SCAN. Each has its own band edges and its own curves, along the line between the two charges' minima. A small v is a vacancy. These missed their lab check: half of 16 in HSE06 were 0.12 to 2.3 eV where the measured activation energy is under 0.09, so a high one doesn't show that the real capture is slow."], "members": [{"member": "N_O in bixbyite In₂O₃", "note": "+1 is never the stable charge.", "HSE06": 0.01, "DD-r²SCAN": 0.0, "HISS": 0.0, "r²SCAN": 0.01}, {"member": "N_S in zinc-blende ZnS", "note": "Its own record has further notes. In N_S(+2), N has left its site. In N_S(+1), N has left its site. HSE06's is over 2.5."}, {"member": "N_O in rutile GeO₂", "note": "+2 is never the stable charge. +1 is never the stable charge. Its own record has further notes."}, {"member": "N_O in hexagonal La₂O₃", "note": "+1 is never the stable charge."}, {"member": "N_O in bixbyite Y₂O₃", "note": "+1 is never the stable charge. Its own record has further notes."}, {"member": "N_O in bixbyite Sc₂O₃"}, {"member": "N_O in rock-salt MgO", "note": "+2 is never the stable charge. Its own record has further notes. HSE06's is 0.0 to 0.2, by where the extension begins. In HSE06 the range of the electron's barrier includes an extension from a point at which two orbitals seem to mix, which tends to be too high. In DD-r²SCAN and HISS the carrier moves to other atoms on the way to the conduction band, and the curves follow it."}, {"member": "N_O in α-Al₂O₃", "note": "Its own record has further notes. HSE06's is over 2.5."}]}, {"quantity": "the classical barrier to capturing a hole, in eV, where the level is in the gap and the curves give one under 2.5", "methods_and_checks": ["DFT, in supercells of 120 to 224 sites, with the screened hybrid HSE06, r²SCAN with 1/ε∞ of exact exchange (DD-r²SCAN), the middle-range hybrid HISS and plain r²SCAN. Each has its own band edges and its own curves, along the line between the two charges' minima. A small v is a vacancy. These missed their lab check: half of 16 in HSE06 were 0.12 to 2.3 eV where the measured activation energy is under 0.09, so a high one doesn't show that the real capture is slow."], "members": [{"member": "N_O in bixbyite In₂O₃", "note": "+1 is never the stable charge. HISS's rests on an extended curve.", "HSE06": 0.03, "r²SCAN": 0.02}, {"member": "N_S in zinc-blende ZnS", "note": "Its own record has further notes. In N_S(+2), N has left its site. In N_S(+1), N has left its site."}, {"member": "N_O in rutile GeO₂", "note": "+2 is never the stable charge. +1 is never the stable charge. Its own record has further notes. DD-r²SCAN's and HISS's rest on an extended curve.", "DD-r²SCAN": 0.07, "HISS": 0.08}, {"member": "N_O in hexagonal La₂O₃", "note": "+1 is never the stable charge. r²SCAN's rests on an extended curve.", "r²SCAN": 0.0}, {"member": "N_O in bixbyite Y₂O₃", "note": "+1 is never the stable charge. Its own record has further notes.", "r²SCAN": 0.0}, {"member": "N_O in bixbyite Sc₂O₃", "HSE06": 0.05, "r²SCAN": 0.0}, {"member": "N_O in rock-salt MgO", "note": "+2 is never the stable charge. Its own record has further notes. HSE06's rests on an extended curve."}, {"member": "N_O in α-Al₂O₃", "note": "Its own record has further notes. DD-r²SCAN's and r²SCAN's rest on an extended curve.", "HSE06": 0.05, "DD-r²SCAN": 0.02, "HISS": 0.0}]}]}